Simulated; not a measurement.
{"formula": "YbSe", "space_group": "Fm-3m", "property": "relaxed structure and ground state", "method": {"name": "PBEsol", "program": "dft", "in_general": "The crystal is relaxed with density functional theory in a plane-wave PAW code, using PBEsol, a GGA functional, with spin. DFT starts from a learned potential's guess (PET-MAD or PET-OMat) where that lies near the starting structure, and from the starting structure too where the guess goes far. A few collinear magnetic orders are tried wherever a moment survives, and the relaxation keeps the starting symmetry unless such an order lowers it. All this is at 0 K, for perfectly ordered crystals, without zero-point energy, spin–orbit coupling, a Hubbard U or long-range dispersion forces.", "caveats": ["PBEsol puts Yb's filled 4f levels too high, which narrows the gap of a compound of divalent Yb or closes it, and its volume can be 10% too small."]}, "notes": ["PBEsol puts Yb's filled 4f levels too high, which narrows the gap of a compound of divalent Yb or closes it, and its volume can be 10% too small."], "caution": "Some of these results are doubtful; see the notes after them.", "values": {"volume_Å3_per_atom": 23.5, "density_g_per_cm3": 8.91, "formation_energy_eV_per_atom": -1.991, "band_gap_eV": 0.0, "magnetic_order": "none"}, "structure": {"cell": {"a": 5.728}, "sites": [["Yb", "4a", 0, 0, 0], ["Se", "4b", 0.5, 0.5, 0.5]], "relaxed_in": "PBEsol", "starting_structure": "a measured one from the Crystallography Open Database", "before_relaxation": {"space_group": "Fm-3m", "cell": {"a": 5.867}, "sites": [["Yb", "4a", 0, 0, 0], ["Se", "4b", 0.5, 0.5, 0.5]]}}, "measured": ["Measured at an unlisted temperature: a = 5.867 Å (Wyckoff, Crystal Structures, volume 1, 1963; COD 9008774). The relaxed volume is 6.9% smaller."], "notes_on_the_results": {"notes": ["Relaxed YbSe: space group Fm-3m, 2 atoms in the primitive cell, 23.50 Å³ per atom, 8.91 g/cm³", "Neighbours: Yb has 6 Se at 2.86 Å [YbSe₆ octahedron]. Se has 6 Yb at 2.86 Å.", "Formation energy: −1.991 eV per atom, from fcc Yb (space group Fm-3m) and trigonal Se (space group P3_121).", "Magnetism: no moments. No lower state came from starting with parallel spins.", "Band gap (PBEsol): none, as the valence and conduction bands overlap, by at least 0.19 eV. The density of states at the Fermi level, averaged over about 0.1 eV, is 0.52 per eV per atom. But PBEsol puts ytterbium's filled 4f states too high, which often closes a gap. The electrons here nearly fill whole bands, so the real crystal may well be a semiconductor."], "on_the_method": {"caveats": ["The density of states at the Fermi level, averaged over about 0.1 eV, is 0.52 per eV per atom. But PBEsol puts ytterbium's filled 4f states too high, which often closes a gap."]}}, "run_times": {"this_calculation": ["PBEsol single point, 4 runs (2 atoms): from 1 s (11×11×11 k-mesh, light settings) to 4 s (11×11×11 k-mesh, spin-polarised, light settings) on 4 vCPUs (AMD EPYC), summing to 9 s.", "PBEsol relaxation, 2 runs (2 atoms): 5 s (16×16×16 k-mesh, 2 steps) and 7 s (12×12×12 k-mesh, 5 steps) on 4 vCPUs (AMD EPYC).", "PBEsol single point with band energies (2 atoms, 1,024 k-points, bands at 145 k-points): 2 s on 4 vCPUs (AMD EPYC).", "Together these used 92 vCPU-seconds."]}}